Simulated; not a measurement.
{"property": "segregation of a dopant, solute or vacancy to a planar fault", "host": "Ag", "host_structure": "fcc", "fault": "coherent twin boundary on (1 1 1)", "guest": "Li on a site of Ag", "series": ["Guests on sites of Ag at the coherent twin boundary on (1 1 1) in fcc Ag"], "definition": "A segregation energy is that of the cell with the guest at a site, less that with it at the reference, 7.1 Å from the fault's middle. A negative one means that the fault binds the guest.", "method": "r²SCAN, with plane waves and PAW, in a fixed periodic cell of 168 sites, in which the faults lie 17 Å apart and the guest 10.1 Å from its images. The learned potential PET-MAD, which knows no charge, relaxed 12 starts, with the guest or its neighbours pushed off each site. r²SCAN relaxed every atom, from each ideal site, keeping each start's symmetry. The plane waves faded out smoothly about a cutoff of 420 eV, with Gaussian smearing of 0.2 eV, and energies are taken to zero width. It was relaxed on 4×4×1 k-points, and its energy is on 6×6×2. The DFT code's search for lower electronic states ran on each final structure, on the coarser mesh, and included magnetic ones. PBEsol and RPBE repeated the main sites as single points on r²SCAN's structures, at 330 and 330 eV. The structures were scaled by 0.988 for PBEsol and 1.026 for RPBE, which brings the pure host to that functional's own volume. There is no spin–orbit coupling, and no vibration or temperature. Neighbours are listed out to 3.54 Å, or to 1.22 times the nearest one's distance if that is more.", "known_errors": "No segregation energy has been checked directly. The changes that they imply in an intrinsic fault's energy missed their check against four measured alloys of Cu and Ag, with 5 to 10% of solute: all fell, as measured, but the median error was 75% (8 mJ/m²), and the three of Cu fell too far. Wider or longer cells, or denser k-meshes, moved the energies of ten substitutional solutes in nonmagnetic elemental metals by 0.005 eV (5%) on average, and at most by 0.02. Larger cells weren't tried in compounds. A search with three times the starts and no symmetry changed one of 13 cases drawn at random, none of them an interstitial, by over 0.01 eV. That was Ni in TiN, by 0.06, which can leave its site in several directions. A metal's expansion is an estimate, corrected by the finer mesh's stress and a guessed stiffness, and can differ by 0.05 Å from its relaxed structure's.", "segregation_energy_on_the_site_nearest_the_fault's_middle_eV": {"r2SCAN": -0.004, "PBEsol": -0.006, "RPBE": -0.004}, "agreement": "Every method is within 0.01 of zero.", "sites": [{"height_ang": 0.0, "segregation_energy_eV": {"r2SCAN": -0.004, "PBEsol": -0.006, "RPBE": -0.004}, "r2SCAN": {"without_the_guest": {"stacking": "hexagonal", "neighbours_ang": "12 Ag at 2.905", "bader_charge_e": 0.0}, "neighbours_ang": "12 Ag at 2.885", "move_off_the_site_ang": 0.0, "bader_charge_e": 0.87, "segregation_on_the_coarser_mesh_eV": -0.003}}, {"height_ang": -2.37, "segregation_energy_eV": {"r2SCAN": 0.0, "PBEsol": 0.0, "RPBE": 0.0}, "r2SCAN": {"without_the_guest": {"stacking": "cubic", "neighbours_ang": "12 Ag at 2.904", "bader_charge_e": 0.0}, "neighbours_ang": "12 Ag at 2.885", "move_off_the_site_ang": 0.0, "bader_charge_e": 0.87, "segregation_on_the_coarser_mesh_eV": 0.0}}, {"height_ang": -4.75, "segregation_energy_eV": {"r2SCAN": 0.0}, "r2SCAN": {"without_the_guest": {"stacking": "cubic", "neighbours_ang": "12 Ag at 2.903", "bader_charge_e": 0.0}, "neighbours_ang": "12 Ag at 2.884", "move_off_the_site_ang": 0.0, "bader_charge_e": 0.87, "segregation_on_the_coarser_mesh_eV": 0.0}}, {"height_ang": -7.12, "role": "the reference", "stands_at_eV": 0.0, "r2SCAN": {"without_the_guest": {"stacking": "cubic", "neighbours_ang": "12 Ag at 2.903", "bader_charge_e": 0.0}, "neighbours_ang": "12 Ag at 2.883", "move_off_the_site_ang": 0.0, "bader_charge_e": 0.87}}], "change_in_the_fault's_energy_for_each_percent_of_those_sites_mJ_per_m2": {"about": "It's an estimate for dilute guests spread at random, with no segregation. One part sums the energies on the 3 atomic planes of Ag nearest the fault, and is uncertain by about 0.3, from the reference alone. The other is from the clean fault's energies in the DFT code under biaxial strains of ±2%, as each per cent changes the lattice by −0.047%, taken as alike along all axes.", "r2SCAN": -0.1, "its_parts": {"from_the_sites": -0.1, "from_the_lattice": 0.0}}, "relaxation_volume_at_the_reference_from_the_cell's_pressure_r2SCAN_ang3": -2.4, "clean_fault_r2SCAN": {"energy_mJ_per_m2": 9.2, "expansion_along_the_normal_ang": 0.01, "volume_for_each_site_ang3": 17.31}, "perfect_crystal_r2SCAN": {"space_group": "Fm-3m (225)", "unstrained_cell_to_which_the_indices_refer": {"a_ang": 4.105, "b_ang": 4.105, "c_ang": 4.105, "alpha": 90.0, "beta": 90.0, "gamma": 90.0}, "bulk_modulus_at_fixed_shape_and_sites_GPa": 103}, "structures_r2SCAN": {"about": "The atoms are those nearest the guest, in Å from it, with z along the fault's normal.", "cell_ang": [[8.708, -5.028, 0.0], [0.0, 10.055, 0.0], [0.0, 0.0, 33.204]], "at_a_height_of_0.0_ang": ["Li 0.000 0.000 0.000", "Ag 1.442 0.833 -2.355", "Ag 1.442 0.833 2.355", "Ag 1.444 2.498 0.000", "Ag 2.885 0.001 0.000", "Ag 0.000 -1.665 -2.355", "Ag -1.441 -2.499 0.000", "Ag 0.000 -1.665 2.355", "Ag 1.441 -2.499 0.000", "Ag -1.442 0.833 -2.355", "Ag -2.885 0.001 0.000", "Ag -1.442 0.833 2.355", "Ag -1.444 2.498 0.000", "Ag -2.896 -1.672 -2.365", "Ag -2.896 -1.672 2.365", "Ag 2.896 -1.672 -2.365", "Ag 2.896 -1.672 2.365", "Ag 0.000 3.344 -2.365", "Ag 0.000 3.344 2.365", "Ag -1.451 -0.838 -4.736", "Ag -1.451 -0.838 4.736", "Ag 1.451 -0.838 -4.736", "Ag 1.451 -0.838 4.736", "Ag 0.000 1.675 -4.736", "Ag 0.000 1.675 4.736", "Ag 4.354 2.514 0.000", "Ag 0.000 -5.027 0.000", "Ag -4.354 2.514 0.000", "Ag 2.903 3.350 -2.372", "Ag 2.903 3.350 2.372"], "at_the_reference": ["Li 0.000 0.000 0.000", "Ag 1.442 0.833 -2.352", "Ag -1.442 -0.833 2.353", "Ag 1.442 -0.833 2.353", "Ag 0.000 -1.665 -2.352", "Ag 0.000 1.665 2.353", "Ag -1.442 0.833 -2.352", "Ag 1.442 2.498 0.000", "Ag 2.885 0.000 0.000", "Ag -1.442 -2.498 0.000", "Ag 1.442 -2.498 0.000", "Ag -2.885 0.000 0.000", "Ag -1.442 2.498 0.000", "Ag 2.896 1.672 2.362", "Ag -2.896 -1.672 -2.361", "Ag 0.000 -3.344 2.362", "Ag 2.896 -1.672 -2.361", "Ag -2.896 1.672 2.362", "Ag 0.000 3.344 -2.361", "Ag -1.451 -0.837 -4.732", "Ag 1.451 -0.837 -4.732", "Ag 0.000 1.675 -4.732", "Ag 1.450 0.837 4.733", "Ag 0.000 -1.675 4.733", "Ag -1.450 0.837 4.733", "Ag 2.903 3.350 -2.366", "Ag 4.353 0.839 -2.366", "Ag -1.450 -4.189 -2.366", "Ag 1.450 -4.189 -2.366", "Ag -4.353 0.839 -2.366"]}, "run_times": ["r²SCAN relaxation of the perfect crystal, in the DFT code (1 atoms): 11 s on 8 vCPUs (AMD EPYC).", "r²SCAN relaxation of a fault, with single points of it and of the perfect crystal, in the DFT code (14 atoms): 282 s on 16 vCPUs (AMD EPYC).", "a search of a guest's sites and forms on the learned potential PET-MAD (168 atoms): 30 s on 16 vCPUs (Intel Xeon).", "r²SCAN runs of the wide cell without a guest, in the DFT code, 2 runs (168 atoms): 102 to 309 s each on 16 vCPUs (AMD EPYC).", "r²SCAN relaxation and single point of a guest at one site, in the DFT code, 4 runs (168 atoms): 1,746 to 1,912 s each on 16 vCPUs (AMD EPYC).", "PBEsol search for the perfect crystal's volume, in the DFT code (1 atoms): 5 s on 8 vCPUs (AMD EPYC).", "PBEsol single points on r²SCAN's structures, in the DFT code, 3 runs (168 atoms): 463 to 525 s each on 16 vCPUs (AMD EPYC).", "RPBE search for the perfect crystal's volume, in the DFT code (1 atoms): 6 s on 8 vCPUs (AMD EPYC).", "RPBE single points on r²SCAN's structures, in the DFT code, 3 runs (168 atoms): 540 to 603 s each on 16 vCPUs (AMD EPYC)."]}